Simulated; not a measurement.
{"property": "hyperfine couplings of a paramagnetic defect, as ESR and ENDOR would see them", "host": "orthorhombic Si₂N₂O", "formula": "Si2N2O", "defect": "B on a site of Si next to N on a site of O", "symbol": "B_Si–N_O", "charge": 1, "spin_S": "1/2", "method": "Every coupling is calculated by DFT, and not measured, in the plane-wave PAW program VASP 6.6.1 (a patched build), with the tensors as in Szász, Hornos, Marsman and Gali (Phys. Rev. B 88, 075202). Each is under its method's name: the screened hybrid HSE06; DD-PBE0, an unscreened hybrid with a share of 1/ε∞ = 0.311 of exact exchange (with ε∞ from r²SCAN in our DFT code); the meta-GGA r²SCAN; or the GGA PBEsol. With less exact exchange a trapped carrier tends to spread further. The cell has 160 sites, on r²SCAN's lattice from our DFT code, with the Γ point alone, a cutoff of 400 eV and the PAW files B, N, O and Si_GW. The starting structure and the spin came from an earlier search over sites, shapes and spins, in r²SCAN and HSE06 in our DFT code. HSE06 relaxed it at that spin, aiming at forces under 0.05 eV/Å. Each method was then made self-consistent at that one structure and spin, from HSE06's orbitals. The contact term includes VASP's perturbative term for the core's polarisation at B, N and O, which VASP finds with a GGA's potential in every method. It leaves out the frozen core's polarisation at Si. The calculation is scalar-relativistic, with no spin–orbit coupling, and so has no g shift and no orbital term. It has no vibrations either. Nuclear spins, moments and abundances are from EasySpin's table, after Stone (IAEA INDC(NDS)-0658 and 0650).", "lab_check": "For nuclei other than transition-metal guests' own, the method passed its check against 73 measured couplings of 45 centres: HSE06's median error in a coupling's size was 7%, with 65 within 30%. DD-PBE0's was 7%, r²SCAN's 10% and PBEsol's 19%. HSE06's median error in 16 measured quadrupole couplings' sizes was 8%, and 58 of 71 centres had the point group of their source's model. Signs weren't checked, and many of the measured values were read from abstracts or from others' tables. Another 8 measured centres have no finished calculation.", "known_error": "In tests in HSE06 on a few centres, the largest coupling of the atom with the most spin changed by up to 7% in a cell twice as large (5 centres, in SiC, AlN, Si₃N₄ and HfO₂), by up to 3% with a higher cutoff and finer grids (9 centres), and by under 1% when relaxed further (10). In the first two of those tests, weaker couplings changed by up to 11% and 6%. All of those were at the Γ point. For five more centres in smaller cells of InGaZnO₄, In₂O₃ and ZnO, three of them at a mean-value point, the higher cutoff and finer grids changed none by over 4%. In narrower gaps the spin reaches further, and the errors are larger: for Se⁺ in Si, in PBEsol, 512 sites on a mesh changed the nearest Si's coupling by about 20%, and a weaker one by over a factor of two. Each PAW file was tested on a few small radicals or free ions, against all-electron X2C in PySCF in the same functional, with the coupling's operator by our own code. Each isotope below has VASP's error in a for the worst test with s-like spin, and for the worst with pure p or d spin, whose a comes from polarisation alone, where there was such a test. Those errors are percentages of the all-electron HSE06 value, and a positive one lies on the side away from zero. With p or d spin, much of r²SCAN's and PBEsol's difference from HSE06 in a is this error in the core's treatment, so b and the atoms' spins compare the functionals more fairly. The field gradients weren't tested in that way. Quadrupole couplings of B, Zn, Ga, Ge and In may be somewhat off. Searching 61 defects again, with three times the random moves, found a lower state at 7 of their 183 stable charges (4%).", "definitions": "Couplings are for H = S·A·I, with the state's whole spin S, and include the sign of the isotope's magnetic moment. The isotropic part a is the contact term. The axial part b is half of the dipolar principal value of largest size, so an axial tensor has a + 2b along its axis and a − b across it. At g = 2, 28.0 MHz splits a line by 1 mT. Vzz is the electric field gradient's principal value of largest size, and η is |Vxx − Vyy|/|Vzz|. In the methods other than HSE06, b and Vzz are from the principal values whose axes lie nearest to HSE06's. An atom's spin is the net spin, in electrons, of all the space that is nearer to it than to any other atom, so a vacancy's is shared among its neighbours. The parts by angular momentum are those within its PAW sphere, which misses much of a diffuse orbital and can take in some of a neighbour's. Places are in Å from the defect's middle. They and the axes are in the Cartesian frame of the primitive cell below. A small v is a vacancy.", "structure_in_HSE06": {"in_words": "One B lies 0.63 Å from a 4-fold site of Si, with 3 N at 1.47 to 1.48 Å. One N lies between the sites, with 1 N at 1.53 Å and 1 Si at 1.75 Å. A 2-fold site of O is empty, 2.25 Å from the B and 1.31 Å from the N. Those two atoms are 3.42 Å apart. A host's atom between the sites, with an empty site beside it, has sometimes just swung aside, with its bonds whole.", "atoms_as_element_x_y_z_spin": ["B -1.76 -0.57 -0.35 0.00", "N 1.32 0.70 0.42 0.85", "N -2.07 0.66 0.38 0.00", "N -1.64 -0.62 -1.82 0.00", "N -1.61 -1.85 0.39 0.00", "N 2.84 0.85 0.47 0.05", "Si 2.21 -0.58 -0.38 0.00"]}, "spin_on_all_atoms_by_element": {"HSE06": {"B": 0.0, "N": 0.95, "O": 0.01, "Si": 0.04}, "DD-PBE0": {"B": 0.0, "N": 0.95, "O": 0.01, "Si": 0.04}, "r²SCAN": {"B": 0.0, "N": 0.95, "O": 0.01, "Si": 0.04}, "PBEsol": {"B": 0.0, "N": 0.93, "O": 0.02, "Si": 0.04}}, "isotopes": {"¹⁴N": {"I": "1", "γ/2π_MHz/T": 3.078, "Q_barn": 0.02044, "natural_abundance_percent": 99.632, "tests_on_radicals": {"with s-like spin": {"all_electron_a_in_HSE06_MHz": 127, "VASP's_error_percent": {"HSE06": 2, "r²SCAN": 13, "PBEsol": 5}}, "with pure p spin": {"all_electron_a_in_HSE06_MHz": 26.2, "VASP's_error_percent": {"HSE06": 6, "r²SCAN": 67, "PBEsol": 22}}, "VASP's_error_in_b_in_HSE06_percent": 3}}, "¹¹B": {"I": "3/2", "γ/2π_MHz/T": 13.663, "Q_barn": 0.04059, "natural_abundance_percent": 80.1, "tests_on_radicals": {"with s-like spin": {"all_electron_a_in_HSE06_MHz": 375, "VASP's_error_percent": {"HSE06": 1, "r²SCAN": 2, "PBEsol": 4}}, "with pure p spin": {"all_electron_a_in_HSE06_MHz": -22.0, "VASP's_error_percent": {"HSE06": 99, "r²SCAN": -81, "PBEsol": 5}}, "VASP's_error_in_b_in_HSE06_percent": 2}}, "²⁹Si": {"I": "1/2", "γ/2π_MHz/T": -8.465, "natural_abundance_percent": 4.6832, "tests_on_radicals": {"with s-like spin": {"all_electron_a_in_HSE06_MHz": -416, "VASP's_error_percent": {"HSE06": 1, "r²SCAN": -5, "PBEsol": 2}}, "with pure p spin": {"all_electron_a_in_HSE06_MHz": -145, "VASP's_error_percent": {"HSE06": 3, "r²SCAN": -15, "PBEsol": 8}}, "VASP's_error_in_b_in_HSE06_percent": -1}}, "¹⁷O": {"I": "5/2", "γ/2π_MHz/T": -5.774, "Q_barn": -0.0256, "natural_abundance_percent": 0.038, "tests_on_radicals": {"with s-like spin": {"all_electron_a_in_HSE06_MHz": -275, "VASP's_error_percent": {"HSE06": 3, "r²SCAN": 15, "PBEsol": 6}}, "with pure p spin": {"all_electron_a_in_HSE06_MHz": -58.8, "VASP's_error_percent": {"HSE06": 5, "r²SCAN": 69, "PBEsol": 19}}, "VASP's_error_in_b_in_HSE06_percent": 2}}}, "about_the_shells": "No symmetry was imposed on the runs. The approximate point group has those of the crystal's operations that keep the nearby atoms within 0.07 Å (0.2 Å in a flexible network, if its bonds match), and the main spins and their couplings within 15%, in HSE06 or on a mesh if one was run. Spins and tensors are averaged over it, since the supercell and its k-point often have less symmetry than the defect. Where they split like nuclei by more than that, the group found is too low. A shell is the nuclei of one element that lie about as far from the defect's middle and whose principal values match within about 5% of the largest, by symmetry or by chance. Its values are their mean, and its place, neighbours and axis are those of one of them. Only the defect's own atoms, those with the most spin and the most strongly coupled are given, and none that lies nearly as close to the defect's image in the next cell. The values are for one frozen structure, whose spin can be gathered on fewer atoms than ESR finds. A real centre that hops or tunnels between like distortions shows their average, and one on another of the host's sites may differ.", "approximate_point_group": "C1", "shells": [{"nucleus": "¹⁴N", "count": 1, "role": "the defect's own and the one with the most spin in HSE06", "place_Å": "1.32 0.70 0.42", "neighbours": "1 N at 1.53 Å and 1 Si at 1.75 Å", "spin_on_each_atom": {"HSE06": 0.852, "DD-PBE0": 0.863, "r²SCAN": 0.834, "PBEsol": 0.772}, "spin_in_its_sphere_in_HSE06": {"s": 0.018, "p": 0.56}, "isotropic_a_MHz": {"HSE06": 20.8, "DD-PBE0": 22.7, "r²SCAN": 47.3, "PBEsol": 12.4}, "core's_part_of_a_in_HSE06_MHz": -42.6, "axial_b_MHz": {"HSE06": 42.3, "DD-PBE0": 42.8, "r²SCAN": 42.6, "PBEsol": 37.8}, "principal_values_in_HSE06_MHz": [106, -22.7, -20.3], "axis_of_b_in_HSE06": "0.01 -0.49 0.87", "quadrupole_coupling_eQVzz/h_MHz": {"HSE06": -6.33, "DD-PBE0": -6.4, "r²SCAN": -6.25, "PBEsol": -5.79}, "η_in_HSE06": 0.45}, {"nucleus": "¹¹B", "count": 1, "role": "the defect's own", "place_Å": "-1.76 -0.57 -0.35", "from_the_nearest_atom_with_the_most_spin_Å": 3.42, "neighbours": "3 N at 1.47 to 1.48 Å", "spin_on_each_atom": {"HSE06": 0.0, "DD-PBE0": 0.0, "r²SCAN": 0.0, "PBEsol": 0.0}, "isotropic_a_MHz": {"HSE06": -0.02, "DD-PBE0": -0.02, "r²SCAN": -0.04, "PBEsol": -0.05}, "core's_part_of_a_in_HSE06_MHz": 0.0, "axial_b_MHz": {"HSE06": 0.53, "DD-PBE0": 0.54, "r²SCAN": 0.52, "PBEsol": 0.49}, "principal_values_in_HSE06_MHz": [1.04, -0.58, -0.52], "axis_of_b_in_HSE06": "0.91 0.36 0.21", "quadrupole_coupling_eQVzz/h_MHz": {"HSE06": 3.32, "DD-PBE0": 3.39, "r²SCAN": 3.31, "PBEsol": 3.0}, "η_in_HSE06": 0.08}, {"nucleus": "²⁹Si", "count": 1, "place_Å": "3.31 0.65 2.21", "from_the_nearest_atom_with_the_most_spin_Å": 2.68, "neighbours": "1 O at 1.60 Å and 3 N at 1.70 to 1.81 Å", "spin_on_each_atom": {"HSE06": 0.018, "DD-PBE0": 0.017, "r²SCAN": 0.018, "PBEsol": 0.02}, "spin_in_its_sphere_in_HSE06": {"s": 0.005, "p": 0.011, "d": 0.002}, "isotropic_a_MHz": {"HSE06": -47.0, "DD-PBE0": -46.9, "r²SCAN": -48.7, "PBEsol": -46.3}, "axial_b_MHz": {"HSE06": -4.46, "DD-PBE0": -4.35, "r²SCAN": -4.54, "PBEsol": -5.02}, "principal_values_in_HSE06_MHz": [-55.9, -42.7, -42.3], "axis_of_b_in_HSE06": "0.32 0.03 0.95"}, {"nucleus": "²⁹Si", "count": 1, "place_Å": "3.32 2.40 -0.35", "from_the_nearest_atom_with_the_most_spin_Å": 2.74, "neighbours": "1 O at 1.60 Å and 3 N at 1.69 to 1.83 Å", "spin_on_each_atom": {"HSE06": 0.015, "DD-PBE0": 0.014, "r²SCAN": 0.015, "PBEsol": 0.015}, "spin_in_its_sphere_in_HSE06": {"s": 0.004, "p": 0.008, "d": 0.003}, "isotropic_a_MHz": {"HSE06": -31.5, "DD-PBE0": -31.7, "r²SCAN": -32.6, "PBEsol": -29.9}, "axial_b_MHz": {"HSE06": -3.45, "DD-PBE0": -3.4, "r²SCAN": -3.46, "PBEsol": -3.58}, "principal_values_in_HSE06_MHz": [-38.4, -28.3, -27.8], "axis_of_b_in_HSE06": "0.29 0.89 -0.35"}, {"nucleus": "²⁹Si", "count": 1, "place_Å": "2.21 -0.58 -0.38", "from_the_nearest_atom_with_the_most_spin_Å": 1.75, "neighbours": "4 N at 1.66 to 1.77 Å", "spin_on_each_atom": {"HSE06": 0.004, "DD-PBE0": 0.003, "r²SCAN": 0.0, "PBEsol": 0.004}, "spin_in_its_sphere_in_HSE06": {"s": -0.003, "p": -0.008, "d": 0.007}, "isotropic_a_MHz": {"HSE06": 30.1, "DD-PBE0": 31.0, "r²SCAN": 32.4, "PBEsol": 28.7}, "axial_b_MHz": {"HSE06": 2.05, "DD-PBE0": 2.08, "r²SCAN": 2.19, "PBEsol": 2.04}, "principal_values_in_HSE06_MHz": [34.2, 29.2, 27.0], "axis_of_b_in_HSE06": "1.00 0.04 -0.04"}, {"nucleus": "¹⁴N", "count": 1, "place_Å": "2.84 0.85 0.47", "from_the_nearest_atom_with_the_most_spin_Å": 1.53, "neighbours": "1 N at 1.53 Å and 3 Si at 1.77 to 1.83 Å", "spin_on_each_atom": {"HSE06": 0.048, "DD-PBE0": 0.044, "r²SCAN": 0.052, "PBEsol": 0.059}, "spin_in_its_sphere_in_HSE06": {"p": 0.023}, "isotropic_a_MHz": {"HSE06": -2.38, "DD-PBE0": -2.5, "r²SCAN": 2.22, "PBEsol": -2.37}, "core's_part_of_a_in_HSE06_MHz": -2.18, "axial_b_MHz": {"HSE06": 3.74, "DD-PBE0": 3.65, "r²SCAN": 3.65, "PBEsol": 4.07}, "principal_values_in_HSE06_MHz": [-6.77, -5.47, 5.09], "axis_of_b_in_HSE06": "0.00 -0.45 0.89", "quadrupole_coupling_eQVzz/h_MHz": {"HSE06": 3.68, "DD-PBE0": 3.74, "r²SCAN": 3.77, "PBEsol": 3.36}, "η_in_HSE06": 0.47}, {"nucleus": "¹⁴N", "count": 1, "place_Å": "2.43 -0.62 -2.02", "from_the_nearest_atom_with_the_most_spin_Å": 2.99, "neighbours": "3 Si at 1.66 to 1.75 Å", "spin_on_each_atom": {"HSE06": 0.013, "DD-PBE0": 0.012, "r²SCAN": 0.017, "PBEsol": 0.023}, "spin_in_its_sphere_in_HSE06": {"s": 0.001, "p": 0.01}, "isotropic_a_MHz": {"HSE06": 1.45, "DD-PBE0": 1.44, "r²SCAN": 1.91, "PBEsol": 1.65}, "core's_part_of_a_in_HSE06_MHz": -0.72, "axial_b_MHz": {"HSE06": 0.86, "DD-PBE0": 0.8, "r²SCAN": 1.07, "PBEsol": 1.3}, "principal_values_in_HSE06_MHz": [3.17, 0.66, 0.53], "axis_of_b_in_HSE06": "0.76 -0.49 -0.43", "quadrupole_coupling_eQVzz/h_MHz": {"HSE06": -2.15, "DD-PBE0": -2.18, "r²SCAN": -2.02, "PBEsol": -1.95}, "η_in_HSE06": 0.15}, {"nucleus": "¹⁷O", "count": 1, "place_Å": "4.87 0.31 2.25", "from_the_nearest_atom_with_the_most_spin_Å": 4.02, "neighbours": "2 Si at 1.60 to 1.64 Å", "spin_on_each_atom": {"HSE06": 0.006, "DD-PBE0": 0.005, "r²SCAN": 0.007, "PBEsol": 0.011}, "spin_in_its_sphere_in_HSE06": {"p": 0.005}, "isotropic_a_MHz": {"HSE06": -0.61, "DD-PBE0": -0.74, "r²SCAN": -0.99, "PBEsol": 0.26}, "core's_part_of_a_in_HSE06_MHz": 0.92, "axial_b_MHz": {"HSE06": -1.24, "DD-PBE0": -1.14, "r²SCAN": -1.43, "PBEsol": -1.95}, "principal_values_in_HSE06_MHz": [-3.09, 0.7, 0.56], "axis_of_b_in_HSE06": "0.49 -0.19 0.85", "quadrupole_coupling_eQVzz/h_MHz": {"HSE06": -5.41, "DD-PBE0": -5.46, "r²SCAN": -5.14, "PBEsol": -5.06}, "η_in_HSE06": 0.13}], "agreement_between_methods": {"about": "Each is against HSE06. The overlap is 1 − Σ|s − s′|/Σ(|s| + |s′|) over all atoms, and is 1 where their spins are the same. The counts and the mean are over the shells above that have a principal value of 5 MHz or more in HSE06, and the mean is of the changes' sizes, in the principal value whose axis lies nearest to that of HSE06's largest.", "DD-PBE0": {"overlap_of_the_atoms'_spins": 0.99, "shells_with_the_same_sign_of_a": "5 of 5", "same_strongest_shell": true, "mean_change_in_the_largest_principal_value_percent": 1}, "r²SCAN": {"overlap_of_the_atoms'_spins": 0.98, "shells_with_the_same_sign_of_a": "4 of 5", "same_strongest_shell": true, "mean_change_in_the_largest_principal_value_percent": 22}, "PBEsol": {"overlap_of_the_atoms'_spins": 0.92, "shells_with_the_same_sign_of_a": "5 of 5", "same_strongest_shell": true, "mean_change_in_the_largest_principal_value_percent": 6}}, "host_crystal": {"space_group": "Cmc2_1", "primitive_cell_Å": ["0.0000 0.0000 4.8559", "4.4423 2.7505 0.0000", "-4.4423 2.7505 0.0000"], "supercell_matrix": [[-2, 2, 1], [-2, -2, -1], [0, -2, 1]], "nearest_image_Å": 13.5}, "run_times": ["a rough start in PBEsol or PBEsol+U, an HSE06 relaxation, and the couplings in HSE06 and then in the three other methods, in VASP (160 atoms): 4,561 s on 16 vCPUs (AMD EPYC)."]}